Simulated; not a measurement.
{"formula": "NH4Zn(NH3)PO4", "space_group": "P2_1/c", "property": "Bader charges", "method": {"name": "r²SCAN+rVV10, with Bader's analysis of the density", "program": "our DFT code", "known_error": "In our tests on over 100 crystals, our DFT code's and VASP's mean charges of an element differed by 0.01 e in the median, and by about 0.3 e at most, in perchlorates, where our DFT code's match a calculation with all the electrons."}, "notes": ["Sites are numbered by element in the order of the structure's list, and are given only where an element's atoms differ by 0.05 e or more.", "A Bader charge is not an oxidation state: in a salt it's usually smaller, and in an alloy it also counts how the atoms share the space.", "Our own script averages the atoms' charges, and gives any maximum of the density on a bond between two like atoms of a non-metal or metalloid to those atoms.", "The remaining notes are on the crystal's structure and ground state.", "The gap in r²SCAN+rVV10 is typically 20 to 30% too narrow, by our tests."], "structure": {"cell": {"a": 5.129, "b": 6.155, "c": 16.262, "beta": 90.86}, "sites": [["Zn", "4e", 0.1922, 0.2243, 0.445], ["P", "4e", 0.3126, 0.0271, 0.6154], ["O", "4e", 0.1729, 0.6842, 0.0884], ["O", "4e", 0.2159, 0.2242, 0.5638], ["O", "4e", 0.2597, 0.0796, 0.7065], ["O", "4e", 0.3921, 0.0008, 0.3941], ["N", "4e", 0.2242, 0.531, 0.7227], ["N", "4e", 0.2709, 0.5207, 0.3995], ["H", "4e", 0.059, 0.5587, 0.7577], ["H", "4e", 0.1289, 0.6324, 0.4125], ["H", "4e", 0.2121, 0.6212, 0.6689], ["H", "4e", 0.2347, 0.1352, 0.2108], ["H", "4e", 0.2819, 0.5134, 0.3369], ["H", "4e", 0.3903, 0.572, 0.7556], ["H", "4e", 0.4423, 0.5876, 0.42]], "relaxed_in": "r²SCAN+rVV10", "starting_structure": "a measured one from the Crystallography Open Database"}, "values": {"mean_charges_e": {"Zn": 1.34, "P": 3.86, "O": -1.53, "N": -1.23, "H": 0.48}, "charges_of_unlike_sites_e": {"H1": 0.52, "H2": 0.47, "H3": 0.51, "H4": 0.51, "H5": 0.42, "H6": 0.5, "H7": 0.45}, "mean_basin_volumes_Å3": {"Zn": 11.2, "P": 2.8, "O": 16.2, "N": 15.5, "H": 2.7}}, "ground_state": {"method": "r²SCAN+rVV10", "program": "our DFT code", "energy_above_hull_meV_per_atom": 0, "magnetic_order": "none"}, "run_times": {"this_property": ["Our DFT code, r²SCAN+rVV10 single point with Bader charges (60 atoms, 80 k-points): 54 s on 16 vCPUs (AMD EPYC)."]}}